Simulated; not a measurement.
{"formula": "La5AuAl19", "space_group": "I4mm", "property": "relaxed structure and formation energy", "method": {"name": "r²SCAN", "program": "dft", "known_error": "On alloys and other crystals with few anions or none in our tests, it missed measured formation enthalpies by 0.05 eV per atom and volumes by 1.5% on average. Its competing phases and elements may have used any of our builds. Put on one zero, their energies agreed within 0.13 meV per atom in nine of ten, but about one magnetic run in fifty ended in another state."}, "notes": ["A learned potential took the relaxation's first steps, and DFT finished it. No distortion of lower symmetry was looked for, except any that an order of spins or orbitals brings, so the crystal may be unstable against one.", "The values with spin–orbit coupling rest on a further run, with no atom moved. All the others leave it out.", "The hull is built from a list of measured and predicted phases of these elements, in the same method. Most of those were relaxed by a learned potential and then loosely by DFT, which in a few left the potential's cell as it was.", "In our tests the cohesive energies of 22 transition metals missed by 0.4 eV per atom on average, and a compound carries its elements' errors in proportion.", "The states at the Fermi level are averaged over about 0.1 eV.", "A label such as La1 counts that element's sites, in the structure's order.", "The formation energy is relative to double hcp La, fcc Au and fcc Al.", "Our list of phases has no other structure of this formula, so none was compared."], "structure": {"cell": {"a": 4.364, "c": 55.507}, "sites": [["La", "2a", 0, 0, 0], ["La", "2a", 0, 0, 0.1982], ["La", "2a", 0, 0, 0.3997], ["La", "2a", 0, 0, 0.5976], ["La", "2a", 0, 0, 0.7989], ["Au", "2a", 0, 0, 0.4743], ["Al", "2a", 0, 0, 0.0745], ["Al", "2a", 0, 0, 0.1207], ["Al", "2a", 0, 0, 0.2757], ["Al", "2a", 0, 0, 0.3219], ["Al", "2a", 0, 0, 0.5194], ["Al", "2a", 0, 0, 0.675], ["Al", "2a", 0, 0, 0.7214], ["Al", "2a", 0, 0, 0.8759], ["Al", "2a", 0, 0, 0.9219], ["Al", "4b", 0, 0.5, 0.0476], ["Al", "4b", 0, 0.5, 0.1479], ["Al", "4b", 0, 0.5, 0.2486], ["Al", "4b", 0, 0.5, 0.3489], ["Al", "4b", 0, 0.5, 0.4499]], "relaxed_in": "r²SCAN", "before_relaxation": {"source": "a guess, made by putting other elements into another crystal's structure, and relaxing or resizing it with learned potentials", "space_group": "I4mm", "cell": {"a": 4.403, "c": 54.113}, "sites": [["La", "2a", 0, 0, 0], ["La", "2a", 0, 0, 0.1984], ["La", "2a", 0, 0, 0.3997], ["La", "2a", 0, 0, 0.5985], ["La", "2a", 0, 0, 0.7986], ["Au", "2a", 0, 0, 0.4733], ["Al", "2a", 0, 0, 0.0744], ["Al", "2a", 0, 0, 0.1214], ["Al", "2a", 0, 0, 0.2751], ["Al", "2a", 0, 0, 0.3219], ["Al", "2a", 0, 0, 0.5194], ["Al", "2a", 0, 0, 0.6748], ["Al", "2a", 0, 0, 0.7218], ["Al", "2a", 0, 0, 0.8754], ["Al", "2a", 0, 0, 0.9221], ["Al", "4b", 0, 0.5, 0.0479], ["Al", "4b", 0, 0.5, 0.1483], ["Al", "4b", 0, 0.5, 0.2485], ["Al", "4b", 0, 0.5, 0.3488], ["Al", "4b", 0, 0.5, 0.4497]]}}, "values": {"formation_energy_eV_per_atom": -0.45, "energy_above_hull_meV_per_atom": 5, "cohesive_energy_eV_per_atom": 4.1, "band_gap_eV": 0.0, "states_at_fermi_level_per_eV_per_atom": 0.51, "unenhanced_sommerfeld_coefficient_mJ_per_K2_per_mol_of_atoms": 1.19, "density_g_per_cm3": 4.41, "volume_Å3_per_atom": 21.14, "magnetic_order": "none", "formation_energy_with_spin_orbit_eV_per_atom": -0.455, "band_gap_with_spin_orbit_eV": 0.0, "states_at_fermi_level_with_spin_orbit_per_eV_per_atom": 0.51, "dimensions_of_bonding": 3, "is_polar": true, "nearest_neighbours_Å": {"Au–Al": 2.5, "Al–Al": 2.55, "La–Al": 3.27}, "neighbours": {"La1": "12 Al (4 at 3.27, 4 at 3.43 and 4 at 3.54 Å) and 4 Au at 3.40 Å", "La2, La3, La4 and La5": "16 Al at 3.32 to 3.56 Å", "Au": "5 Al (1 at 2.50 and 4 at 2.57 Å) and 4 La at 3.40 Å", "Al1, Al2, Al3, Al4, Al6, Al7, Al8 and Al9": "5 Al at 2.55 to 2.68 Å and 4 La at 3.32 to 3.36 Å", "Al5": "1 Au at 2.50 Å, 4 Al at 2.68 Å and 4 La at 3.27 Å", "Al10, Al11, Al12 and Al13": "8 Al (4 at 2.64 to 2.68 and 4 at 3.09 Å) and 4 La at 3.43 to 3.56 Å [distorted cuboctahedron]", "Al14": "2 Au at 2.57 Å, 6 Al (2 at 2.68 and 4 at 3.09 Å) and 4 La at 3.54 Å [distorted cuboctahedron]"}, "lowest_mixture_of_other_formulas": [{"formula": "La3Al11", "space_group": "Immm", "share_of_atoms": 0.56, "formation_energy_eV_per_atom": -0.414, "structure_is_from": "the Materials Project"}, {"formula": "La2AuAl7", "space_group": "P4mm", "share_of_atoms": 0.4, "formation_energy_eV_per_atom": -0.557, "structure_is_by_analogy": true}, {"formula": "Al", "share_of_atoms": 0.04}], "energy_above_that_mixture_meV_per_atom": 5}, "notes_on_the_results": {"notes": ["The relaxed crystal is itself among the listed phases, one built by analogy with a form of La₅Cu₄AuAl₁₅.", "No lower state came from starting with parallel or opposed spins."]}, "run_times": {"relaxation_and_ground_state": ["The learned potential PET-MAD, first guess at the structure, which DFT may not use (25 atoms): 11 s on 4 vCPUs (AMD EPYC).", "r²SCAN single point, 2 runs (25 atoms): 21 s (81 k-points, light settings) and 34 s (25 k-points, spin-polarised) on 4 vCPUs (AMD EPYC).", "r²SCAN single point, 10 runs: from 11 s (25 atoms, 128 k-points, light settings) to 1.7 min (50 atoms, 100 k-points, spin-polarised, light settings) on 16 vCPUs (AMD EPYC), summing to 4.7 min.", "r²SCAN relaxation (25 atoms, 81 k-points, 5 steps): 21 s on 16 vCPUs (AMD EPYC).", "r²SCAN single point with band energies (25 atoms, 81 k-points, bands at 71 k-points): 33 s on 16 vCPUs (AMD EPYC).", "r²SCAN single point with density of states (25 atoms, 49 k-points, 392-point k-mesh for the density of states): 18 s on 16 vCPUs (AMD EPYC).", "r²SCAN+SOC single point with density of states (25 atoms, 49 k-points, 392-point k-mesh for the density of states): 67 s on 16 vCPUs (AMD EPYC).", "Together these used 1.9 vCPU-hours."]}}